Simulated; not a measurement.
{"material": "amorphous Hf₅₃Zr₃₄Ti₁₃ oxide", "nominal_atomic_percent": {"Hf": 17.67, "O": 66.67, "Ti": 4.33, "Zr": 11.33}, "how_its_cells_were_made": "The learned potential PET-MAD-S 1.6 cooled 6 melts of about 100 atoms (starting temperature 4200 to 4500 K) at 92 to 290 K/ps, with its pressure corrected to DFT's, to 45% of their starting temperature, and then to 300 K in a few ps. VASP, in r²SCAN+rVV10 without spin, then relaxed each glass's atoms and volume at 0 K. Springs kept the hot anions from pairing. So fast a quench leaves more disorder than a real glass has, and the composition may really crystallise or unmix.", "cell": "Number 2 of 6. One cell's values scatter about the glass's.", "atoms_in_the_cell": {"Hf": 17, "O": 66, "Ti": 5, "Zr": 11}, "structure": {"method": "A learned potential's quench, last relaxed in r²SCAN+rVV10 by our DFT code.", "cubic_cell_side_angstrom": 10.634, "positions_angstrom": {"Hf": [[4.91, 6.6, 6.8], [1.73, 1.17, 6.84], [8.82, 5.06, 0.88], [9.33, 9.06, 6.45], [0.02, 6.37, 9.22], [5.37, 5.65, 0.91], [7.28, 0.6, 8.87], [5.06, 1.74, 0.92], [8.72, 1.78, 1.04], [6.14, 3.9, 8.86], [7.08, 7.24, 3.77], [6.77, 0.13, 4.04], [3.55, 0.58, 3.82], [1.76, 8.24, 3.95], [2.9, 4.0, 9.25], [10.12, 7.75, 1.47], [1.5, 5.3, 6.48]], "O": [[5.13, 10.14, 0.71], [2.56, 9.59, 5.39], [5.51, 0.4, 8.08], [2.9, 2.64, 7.73], [1.06, 6.98, 7.56], [3.35, 0.94, 1.64], [7.66, 2.64, 8.77], [6.27, 9.02, 3.07], [10.29, 5.28, 5.57], [1.55, 0.82, 3.6], [3.5, 5.09, 7.14], [8.59, 10.16, 4.81], [0.92, 4.3, 8.23], [4.79, 2.68, 9.79], [7.78, 4.75, 4.81], [3.5, 1.48, 5.67], [9.6, 3.41, 0.09], [0.63, 1.49, 8.46], [8.24, 7.99, 2.22], [5.52, 3.59, 1.67], [8.13, 0.36, 2.45], [1.92, 10.34, 0.1], [9.42, 9.53, 0.61], [0.65, 8.05, 10.33], [5.49, 7.0, 5.03], [9.2, 5.06, 8.42], [2.14, 3.1, 0.16], [5.83, 8.22, 7.71], [7.21, 1.97, 4.95], [8.37, 0.19, 7.22], [3.45, 7.86, 0.48], [2.28, 6.38, 4.78], [2.61, 10.27, 7.78], [9.65, 2.24, 4.19], [9.28, 1.03, 9.82], [10.52, 1.23, 1.71], [0.92, 3.97, 2.86], [9.27, 3.03, 6.74], [5.17, 10.25, 5.13], [0.39, 8.4, 5.56], [3.45, 5.48, 1.74], [8.84, 6.9, 10.44], [5.5, 1.41, 3.06], [9.36, 5.86, 2.68], [7.41, 9.34, 9.62], [0.13, 5.71, 0.55], [3.18, 2.73, 3.14], [8.3, 7.46, 5.39], [10.63, 0.58, 5.8], [8.24, 3.46, 2.29], [8.86, 7.51, 7.82], [4.62, 5.18, 9.67], [6.23, 7.46, 0.38], [4.68, 4.18, 4.59], [2.08, 3.72, 5.39], [1.36, 7.08, 2.31], [7.05, 4.96, 10.46], [3.43, 7.92, 7.14], [6.43, 5.68, 2.68], [3.18, 9.32, 2.87], [6.93, 1.13, 0.31], [0.12, 9.05, 3.02], [0.15, 9.41, 7.93], [2.1, 5.85, 9.7], [6.62, 5.74, 7.71], [5.53, 3.34, 7.04]], "Ti": [[8.85, 1.59, 5.84], [1.7, 8.69, 6.98], [2.22, 6.57, 0.73], [3.95, 3.25, 6.25], [3.39, 9.64, 1.0]], "Zr": [[4.52, 9.79, 6.96], [2.8, 4.62, 3.6], [1.66, 2.23, 1.86], [9.74, 4.26, 3.87], [7.22, 9.34, 1.12], [0.18, 10.16, 9.86], [8.5, 5.7, 6.57], [10.24, 0.28, 3.59], [9.86, 2.95, 8.72], [7.19, 7.38, 9.17], [6.38, 3.61, 3.59]]}}, "density": {"method": "The volume that VASP's r²SCAN+rVV10 gave after the learned potential's quench.", "known_error": "It was 4% from the measured density (root mean square) in 45 oxide glasses and dense films.", "g_per_cm3": 7.36}, "thermal_conductivity": {"method": "Calculated by the harmonic theory of Allen and Feldman, in r²SCAN+rVV10 without spin, by our plane-wave PAW DFT code. That relaxed the cell's atoms again at its volume, to 0.003 eV/Å, and found its force constants by perturbation theory, at 500 eV and Γ. They were interpolated to 4×4×4 wavevectors, with the long-ranged forces of the Born charges. A mode's diffusivity sums its couplings to the others by the heat flux, and we gave that sum's delta function a Gaussian's standard deviation of 1.2 meV, which is four spacings of the lower half of the modes. The modes have Bose–Einstein statistics, and the structure is frozen at every temperature. Anharmonicity, the long free paths of sound waves, any electrons' heat and a film's interfaces are left out.", "known_error": "It usually reads low, and it failed its check on films. For about 55 bulk oxide glasses at room temperature, it gave a median 0.8 of the measured value, and 0.65 to 1.1 for eight in ten. About a quarter of those were measured as diffusivities, which we multiplied by our own heat capacities. For 19 oxide and nitride films the median was 0.8 too, but that range was 0.5 to 1.6, and it predicted the changes between one laboratory's films no better than assuming none. In–Zn and In–Ga–Zn oxides read 0.45 to 0.75, and no oxide of Hf or Zr could be checked. Other temperatures are nearly unchecked, and the cold values can be much lower still, as Si₃N₄'s was at 100 K.", "cautions": ["Some of these results are doubtful; see the notes after them."], "at_300_k_w_per_m_k": 0.918, "along_x_y_and_z_at_300_k_w_per_m_k": [0.944, 0.872, 0.938], "by_temperature_w_per_m_k": {"100 K": 0.429, "150 K": 0.61, "200 K": 0.747, "250 K": 0.846, "300 K": 0.918, "400 K": 1.01, "500 K": 1.06, "600 K": 1.09}, "notes_on_the_results": {"cautions": ["In this cell, the Bragg reflections are near or over our limit for a glass, so there may be some crystalline order."]}}, "dielectric_response": {"method": "Perturbation theory in r²SCAN+rVV10 by our DFT code, on a shifted 2×2×2 mesh, with the ions' part from the harmonic modes at Γ. One soft mode can dominate that part in a cell.", "known_error": "These weren't themselves checked against measurements. In 356 oxide cells both constants were a median 2% above those of a method in VASP, whose static constant erred by about 25% against measured oxides. That one was 1.6 to 1.8 times too high for five of nine films with much La or Zr, and only 0.4 to 0.6 of the four highest measured constants, those of Nb₂O₅, SrTa₂O₆, LaLuO₃ and a bismuth borate.", "electronic_dielectric_constant": 4.72, "static_dielectric_constant": 23.9, "mean_born_charges_e": {"Hf": 5.18, "O": -2.59, "Ti": 4.87, "Zr": 5.31}}, "notes_on_the_results": {"remarks": ["1 of the 6 melts showed Bragg peaks at first, and ended amorphous only when cooled again, faster."]}, "run_times": ["r²SCAN+rVV10 relaxation, perturbation theory with a field and Allen–Feldman sums in our DFT code (99 atoms): 788 s on 16 vCPUs (AMD EPYC)."]}